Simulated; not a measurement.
{"material": "amorphous B₀.₆Al₀.₄O₁.₅ on SiGe", "family": "amorphous insulators on silicon, germanium and other cubic channels", "design": {"channel": "SiGe", "host": "B", "guest": "Al", "share": 0.4, "nitrogen": 0}, "what": "one cell of amorphous B₀.₆Al₀.₄O₁.₅", "formula": "Al20B30O75", "method": "Quenched from the melt with the learned potential PET-MAD, which also gave the vibrations, and relaxed with its cell in r²SCAN (our DFT code). The gap with vibrations is from one snapshot, so its difference from the gap at rest is noisy. A gap is at Γ. It passes over one filled level for every 20 anions, and up to as many empty ones that are spread over fewer than ten atoms. The optical permittivity is from r²SCAN in VASP.", "check_against_measurements": {"summary": "This method failed its check, against internal photoemission from one group on 12 channels and photoemission from seven groups on silicon. Between channels, a change in the insulator's conduction edge over the channel's valence edge was 0.68 eV off (root mean square), where 0.5 was allowed and predicting no change gives 0.70. A change of insulator was 0.69 eV off for electrons, against 0.64, and 0.87 for holes, against 0.92. Without silica, both were about twice as far off as predicting no change. Against internal photoemission, the conduction edges of insulators other than silica lay 0.5 eV too low on silicon, on average, and 0.5 eV too high on germanium. Barriers for holes were 0.7 eV too high on average, and Al₂O₃'s and HfO₂'s on silicon 0.9 to 2.3 eV too high. Nine of the alloy channels weren't compared, SiGe among them. The channel's gap, which the barrier for electrons subtracts, is unchecked, as are the density, the permittivity and the bonds.", "properties": {}}, "caveats": ["By our own rule, a cell is partly crystallised if its cations' strongest Bragg peak is over half a perfect crystal's. Glassy ones have 0.15 to 0.4 of it, and some lie between.", "The hybrid's gaps of these glasses can miss those of real films by about 2 eV either way. Silica's is 9.9 eV against a measured 8.9 (Afanas'ev and Stesmans, 2000)."], "quench_ps": 14.1, "partly_crystallised": false, "density_g_cm3": 2.271, "optical_permittivity_zz": 2.313, "gap_ev": {"r2scan": 5.387, "hse06": 6.501, "dielectric_dependent_pbe0": 9.077, "dielectric_dependent_pbe0_with_vibrations": 8.819}, "cations": {"Al": {"anions_around": 4.35, "median_bond_angstrom": 1.786}, "B": {"anions_around": 2.967, "median_bond_angstrom": 1.366}}, "largest_force_left_ev_angstrom": 0.026, "structure_from_learned_potential": {"lattice_angstrom": [[11.59, 0.0, 0.0], [0.0, 11.59, 0.0], [0.0, 0.0, 11.59]], "sites_fractional": [["O", 0.6974, 0.8099, 0.1812], ["O", 0.6354, 0.0666, 0.5231], ["O", 0.3181, 0.2523, 0.3388], ["O", 0.5792, 0.1785, 0.9558], ["Al", 0.8674, 0.6257, 0.9972], ["O", 0.2326, 0.2554, 0.9964], ["Al", 0.3523, 0.2798, 0.4875], ["O", 0.6876, 0.287, 0.4597], ["Al", 0.1507, 0.845, 0.803], ["O", 0.3938, 0.8819, 0.4054], ["O", 0.9393, 0.3558, 0.8591], ["O", 0.1331, 0.0112, 0.5722], ["B", 0.0496, 0.9346, 0.5862], ["O", 0.0198, 0.1422, 0.9397], ["Al", 0.7208, 0.4389, 0.1596], ["O", 0.8552, 0.1594, 0.7406], ["Al", 0.9704, 0.2245, 0.8053], ["Al", 0.2359, 0.5752, 0.108], ["Al", 0.7383, 0.867, 0.0527], ["Al", 0.4023, 0.1325, 0.2651], ["B", 0.0785, 0.6372, 0.7068], ["B", 0.6428, 0.0879, 0.637], ["B", 0.9182, 0.8717, 0.7524], ["B", 0.2121, 0.1918, 0.3422], ["O", 0.7156, 0.015, 0.7006], ["Al", 0.0901, 0.0161, 0.2615], ["B", 0.6436, 0.2687, 0.9847], ["O", 0.8046, 0.6492, 0.4963], ["Al", 0.9375, 0.5933, 0.5206], ["O", 0.2108, 0.584, 0.5263], ["O", 0.6179, 0.431, 0.5965], ["B", 0.0974, 0.7303, 0.0048], ["O", 0.9268, 0.4472, 0.4606], ["O", 0.8425, 0.9718, 0.0818], ["B", 0.6316, 0.7534, 0.2543], ["O", 0.2023, 0.041, 0.9269], ["B", 0.9676, 0.3429, 0.5137], ["Al", 0.5038, 0.1525, 0.8244], ["O", 0.3659, 0.0953, 0.129], ["O", 0.8198, 0.4897, 0.0554], ["O", 0.7207, 0.1026, 0.1836], ["O", 0.116, 0.2448, 0.3803], ["B", 0.1663, 0.6786, 0.4761], ["B", 0.4222, 0.6785, 0.2338], ["O", 0.5902, 0.5136, 0.1607], ["O", 0.0974, 0.0872, 0.1202], ["O", 0.9319, 0.2457, 0.4596], ["O", 0.2231, 0.0811, 0.3084], ["O", 0.7865, 0.4429, 0.2957], ["O", 0.4703, 0.4574, 0.0047], ["O", 0.4138, 0.5644, 0.5795], ["Al", 0.2435, 0.1166, 0.0517], ["B", 0.0886, 0.4333, 0.2101], ["O", 0.0372, 0.3448, 0.6074], ["O", 0.3966, 0.5862, 0.1531], ["O", 0.2857, 0.4067, 0.5395], ["O", 0.1175, 0.344, 0.1364], ["O", 0.2551, 0.2017, 0.5744], ["O", 0.2373, 0.4594, 0.0136], ["B", 0.8218, 0.076, 0.1236], ["O", 0.8168, 0.5696, 0.8546], ["B", 0.4603, 0.4346, 0.8883], ["B", 0.3119, 0.5254, 0.5492], ["B", 0.6467, 0.191, 0.1872], ["O", 0.1587, 0.6962, 0.7496], ["B", 0.0078, 0.1881, 0.3901], ["O", 0.1102, 0.143, 0.7672], ["O", 0.9826, 0.0926, 0.3339], ["Al", 0.237, 0.0748, 0.6651], ["O", 0.5789, 0.1669, 0.6958], ["O", 0.8786, 0.9674, 0.8077], ["O", 0.4991, 0.9823, 0.8181], ["O", 0.383, 0.9989, 0.5822], ["O", 0.083, 0.8222, 0.931], ["O", 0.3485, 0.1604, 0.7783], ["O", 0.4977, 0.288, 0.4958], ["B", 0.4917, 0.5179, 0.1019], ["O", 0.4864, 0.5098, 0.8067], ["Al", 0.9907, 0.8143, 0.3799], ["B", 0.1974, 0.3557, 0.0458], ["B", 0.3229, 0.7892, 0.3932], ["B", 0.3291, 0.2779, 0.8039], ["O", 0.4443, 0.076, 0.4027], ["O", 0.5575, 0.1899, 0.2676], ["O", 0.779, 0.7463, 0.9673], ["Al", 0.588, 0.1719, 0.4288], ["B", 0.588, 0.9182, 0.8702], ["O", 0.8628, 0.7571, 0.3333], ["Al", 0.7533, 0.7041, 0.8141], ["O", 0.63, 0.6552, 0.7056], ["O", 0.6324, 0.9387, 0.9711], ["Al", 0.8191, 0.4258, 0.9061], ["O", 0.078, 0.8728, 0.2769], ["O", 0.2425, 0.3444, 0.7654], ["O", 0.034, 0.8883, 0.7064], ["Al", 0.5358, 0.5326, 0.666], ["B", 0.5679, 0.7538, 0.7247], ["O", 0.6923, 0.3468, 0.916], ["Al", 0.184, 0.327, 0.63], ["O", 0.2279, 0.778, 0.4617], ["O", 0.2628, 0.9292, 0.7474], ["B", 0.8941, 0.4337, 0.3329], ["O", 0.8657, 0.7717, 0.7389], ["O", 0.05, 0.6784, 0.4506], ["B", 0.8155, 0.051, 0.749], ["O", 0.517, 0.7387, 0.222], ["B", 0.0049, 0.1304, 0.0592], ["O", 0.9771, 0.8903, 0.5099], ["O", 0.0002, 0.5784, 0.6593], ["O", 0.9857, 0.4158, 0.2668], ["B", 0.6093, 0.3444, 0.522], ["O", 0.0068, 0.6573, 0.0287], ["O", 0.2043, 0.7064, 0.0475], ["B", 0.7787, 0.7066, 0.3961], ["Al", 0.407, 0.9174, 0.7091], ["O", 0.626, 0.8167, 0.8099], ["O", 0.9026, 0.1627, 0.1061], ["O", 0.4287, 0.32, 0.8573], ["B", 0.4053, 0.9831, 0.4665], ["O", 0.6652, 0.2885, 0.1126], ["O", 0.153, 0.5281, 0.2254], ["O", 0.6652, 0.7084, 0.3583], ["O", 0.4679, 0.7852, 0.6802], ["O", 0.3373, 0.7029, 0.3115], ["B", 0.1209, 0.1038, 0.8789]]}, "structure_after_r2scan": {"lattice_angstrom": [[11.609, -0.48, -0.226], [-0.48, 11.856, -0.279], [-0.226, -0.279, 10.994]], "sites_fractional": [["O", 0.6971, 0.844, 0.2339], ["O", 0.6273, 0.0642, 0.5014], ["O", 0.3105, 0.2359, 0.3201], ["O", 0.6019, 0.1753, 0.9609], ["Al", 0.8705, 0.6503, 0.0171], ["O", 0.2323, 0.2451, 0.991], ["Al", 0.3427, 0.2809, 0.4779], ["O", 0.6802, 0.2885, 0.4548], ["Al", 0.1598, 0.8803, 0.8304], ["O", 0.4049, 0.8712, 0.3928], ["O", 0.9283, 0.3893, 0.8473], ["O", 0.1393, 0.9993, 0.5794], ["B", 0.0539, 0.9207, 0.5917], ["O", 0.004, 0.1756, 0.9201], ["Al", 0.7253, 0.4528, 0.1674], ["O", 0.8454, 0.1812, 0.7102], ["Al", 0.959, 0.2738, 0.764], ["Al", 0.2361, 0.5605, 0.1106], ["Al", 0.736, 0.8781, 0.0912], ["Al", 0.3902, 0.1232, 0.2399], ["B", 0.0856, 0.6562, 0.7382], ["B", 0.6409, 0.0825, 0.6233], ["B", 0.9195, 0.892, 0.7506], ["B", 0.1998, 0.1761, 0.3245], ["O", 0.7162, 0.016, 0.6854], ["Al", 0.0529, 0.0042, 0.234], ["B", 0.6574, 0.2759, 0.9906], ["O", 0.8121, 0.6401, 0.5153], ["Al", 0.9455, 0.5931, 0.5335], ["O", 0.2068, 0.5742, 0.532], ["O", 0.618, 0.4387, 0.5906], ["B", 0.122, 0.7457, 0.0289], ["O", 0.9423, 0.4475, 0.4661], ["O", 0.8471, 0.9863, 0.1164], ["B", 0.6342, 0.7611, 0.2823], ["O", 0.1524, 0.0484, 0.8758], ["B", 0.9717, 0.3445, 0.5135], ["Al", 0.5156, 0.1457, 0.8265], ["O", 0.3424, 0.0751, 0.0981], ["O", 0.8258, 0.5119, 0.0677], ["O", 0.7225, 0.1203, 0.1976], ["O", 0.1142, 0.2339, 0.3725], ["B", 0.1731, 0.6683, 0.4819], ["B", 0.4324, 0.663, 0.2405], ["O", 0.5956, 0.5154, 0.1714], ["O", 0.0707, 0.0837, 0.0926], ["O", 0.9326, 0.2494, 0.4477], ["O", 0.1952, 0.0678, 0.2861], ["O", 0.7934, 0.4545, 0.3098], ["O", 0.4676, 0.4334, 0.0141], ["O", 0.4065, 0.5476, 0.587], ["Al", 0.2162, 0.1027, 0.0252], ["B", 0.0817, 0.4149, 0.2051], ["O", 0.0349, 0.3448, 0.6209], ["O", 0.4011, 0.5686, 0.157], ["O", 0.2651, 0.3931, 0.5331], ["O", 0.1088, 0.3275, 0.1263], ["O", 0.2604, 0.1873, 0.5661], ["O", 0.2292, 0.4466, 0.0061], ["B", 0.8224, 0.0936, 0.1397], ["O", 0.8093, 0.5926, 0.8647], ["B", 0.4814, 0.4177, 0.8921], ["B", 0.2995, 0.5094, 0.5524], ["B", 0.6476, 0.1996, 0.1881], ["O", 0.1671, 0.7213, 0.7844], ["B", 0.0007, 0.1841, 0.3783], ["O", 0.0902, 0.1936, 0.742], ["O", 0.9637, 0.087, 0.3209], ["Al", 0.2688, 0.0585, 0.6494], ["O", 0.5792, 0.1549, 0.6879], ["O", 0.905, 0.0047, 0.766], ["O", 0.5096, 0.9805, 0.8264], ["O", 0.3913, 0.9911, 0.5739], ["O", 0.1367, 0.8513, 0.9797], ["O", 0.3558, 0.1459, 0.776], ["O", 0.49, 0.2857, 0.4893], ["B", 0.4939, 0.5057, 0.1109], ["O", 0.5066, 0.499, 0.8178], ["Al", 0.9876, 0.7938, 0.3713], ["B", 0.1932, 0.342, 0.038], ["B", 0.3361, 0.7735, 0.3972], ["B", 0.3523, 0.264, 0.7973], ["O", 0.4311, 0.0685, 0.3828], ["O", 0.5461, 0.1882, 0.2504], ["O", 0.7735, 0.7578, 0.0021], ["Al", 0.575, 0.1712, 0.4197], ["B", 0.5887, 0.9194, 0.89], ["O", 0.863, 0.71, 0.3251], ["Al", 0.7445, 0.7188, 0.8342], ["O", 0.6246, 0.6615, 0.7094], ["O", 0.6326, 0.9413, 0.0004], ["Al", 0.816, 0.4513, 0.9074], ["O", 0.0491, 0.864, 0.2566], ["O", 0.2774, 0.3346, 0.7616], ["O", 0.0375, 0.8794, 0.7167], ["Al", 0.536, 0.5292, 0.6684], ["B", 0.5661, 0.756, 0.7246], ["O", 0.6923, 0.3596, 0.9208], ["Al", 0.1789, 0.292, 0.6421], ["O", 0.2432, 0.7655, 0.4685], ["O", 0.28, 0.9281, 0.7495], ["B", 0.9001, 0.432, 0.3351], ["O", 0.849, 0.8029, 0.7654], ["O", 0.0565, 0.6732, 0.4536], ["B", 0.8207, 0.0697, 0.7202], ["O", 0.527, 0.7283, 0.2253], ["B", 0.9894, 0.1481, 0.0398], ["O", 0.9771, 0.8729, 0.5082], ["O", 0.005, 0.5937, 0.6827], ["O", 0.9764, 0.396, 0.2576], ["B", 0.605, 0.3471, 0.516], ["O", 0.0141, 0.6879, 0.0257], ["O", 0.2165, 0.6954, 0.0716], ["B", 0.7807, 0.6844, 0.4076], ["Al", 0.4165, 0.909, 0.7053], ["O", 0.6185, 0.8178, 0.8276], ["O", 0.8925, 0.1793, 0.0936], ["O", 0.4601, 0.302, 0.8499], ["B", 0.4102, 0.9758, 0.4504], ["O", 0.6766, 0.2996, 0.1229], ["O", 0.1504, 0.5109, 0.2277], ["O", 0.6663, 0.7026, 0.3815], ["O", 0.474, 0.7857, 0.6638], ["O", 0.3516, 0.6793, 0.3241], ["B", 0.0859, 0.1327, 0.8441]]}, "run_times": ["r²SCAN and HSE06 on the channel's crystal in our DFT code (8 atoms): 40 s on 16 vCPUs (AMD EPYC).", "melt, quench and vibrations of the glass with PET-MAD, 6 runs (125 atoms): 2,730 to 4,845 s each on 4 vCPUs (AMD EPYC).", "r²SCAN relaxation of the glass in our DFT code, 6 runs (125 atoms): 120 to 436 s each on 16 vCPUs (AMD EPYC, Intel Xeon).", "levels of the glass in our DFT code, once with HSE06 and twice with dielectric-dependent PBE0, 6 runs (125 atoms): 251 to 324 s each on 16 vCPUs (AMD EPYC, Intel Xeon).", "melt and quench of the insulator on the channel with PET-MAD, 10 runs (254 atoms): 1,006 to 1,495 s each on 16 vCPUs (AMD EPYC).", "r²SCAN relaxation of the stack in our DFT code, 10 runs (254 atoms): 217 to 470 s each on 16 vCPUs (AMD EPYC, Intel Xeon)."]}